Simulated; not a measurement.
{"formula": "Bi2O3", "space_group": "P6_3mc", "property": "Seebeck coefficient against doping and temperature", "of": {"carriers": "electrons"}, "method": {"name": "Boltzmann equation at a constant relaxation time, on HSE06's bands with spin–orbit coupling, as our own script fitted them to its levels and r²SCAN's", "program": "The DFT code and BoltzTraP2 26.3.1", "known_error": "In our only tests with gaps over 1 eV in r²SCAN, on three oxides and TiCoSb, whose gaps reach 2.2 eV, it fell short of all 14 measured coefficients, typically by a third."}, "notes": ["BoltzTraP2 interpolated the bands from 71 k-points that symmetry leaves distinct, and misses further points near the edges by about 2 meV.", "Each mass is that of one parabolic band with as many electrons and the same conductivity or Seebeck coefficient.", "The values without an axis are for grains of all orientations side by side.", "While one sign of carrier conducts, the coefficient depends on how the relaxation time changes with energy, and not on its length. The second set of values has scattering in proportion to the density of states, which in doped crystals missed measurements by more, nearly always falling short, and sometimes had the wrong sign.", "Doping only moves the Fermi level in the static crystal's bands, which is crude at 10²¹ per cm³. Phonon drag and polarons are left out, and whether the crystal can be so doped or so heated isn't calculated.", "The remaining notes are on the crystal's structure and ground state.", "A real form can lie above another if it is made at high pressure or temperature. DFT can also misrank two forms, as r²SCAN puts rutile above anatase, and hcp Co above bcc.", "The gap in r²SCAN is typically 20 to 30% too narrow, by our tests.", "With spin–orbit coupling a gap in r²SCAN is usually too narrow, so it needn't be nearer the real one than the gap without."], "values": {"net_doping_per_cm3": [1e+18, 1e+19, 1e+20, 1e+21], "seebeck_coefficient_microvolt_per_K": {"300 K": [-416, -225, -108, -33], "600 K": [-547, -353, -186, -65], "900 K": [-624, -427, -242, -95]}, "seebeck_coefficient_with_scattering_by_density_of_states_microvolt_per_K": {"300 K": [-361, -166, -14, -4], "600 K": [-445, -249, -81, -10], "900 K": [-513, -317, -137, -23]}, "seebeck_coefficient_by_axis_microvolt_per_K": {"a": {"300 K": [-425, -234, -115, -32], "600 K": [-557, -363, -192, -65], "900 K": [-631, -434, -247, -96]}, "c": {"300 K": [-395, -203, -80, -35], "600 K": [-513, -319, -162, -65], "900 K": [-598, -402, -223, -89]}}, "conductivity_over_relaxation_time_1e18_per_ohm_m_s": {"300 K": [0.053, 0.54, 4.9, 33], "600 K": [0.048, 0.48, 4.4, 31], "900 K": [0.041, 0.41, 3.9, 28]}, "conductivity_over_relaxation_time_by_axis_1e18_per_ohm_m_s": {"a": {"300 K": [0.056, 0.58, 5.8, 41], "600 K": [0.055, 0.55, 5.3, 39], "900 K": [0.049, 0.49, 4.7, 35]}, "c": {"300 K": [0.048, 0.47, 3.1, 17], "600 K": [0.034, 0.33, 2.7, 16], "900 K": [0.026, 0.25, 2.2, 15]}}, "fermi_level_above_the_conduction_band_bottom_eV": {"300 K": [-0.06, 0.01, 0.12, 0.35], "600 K": [-0.19, -0.06, 0.08, 0.33], "900 K": [-0.35, -0.17, 0.03, 0.31]}, "conductivity_mass_in_electron_masses": {"300 K": [0.53, 0.52, 0.58, 0.85], "600 K": [0.58, 0.59, 0.64, 0.9], "900 K": [0.68, 0.69, 0.72, 0.99]}, "seebeck_mass_in_electron_masses": {"300 K": [0.55, 0.55, 0.85, 1.1], "600 K": [0.76, 0.77, 0.91, 1.1], "900 K": [0.92, 0.92, 0.99, 1.1]}, "highest_power_factor_over_relaxation_time_1e10_W_per_m_K2_s": {"300 K": 6.4, "600 K": 18, "900 K": 30}, "doping_at_that_power_factor_per_cm3": {"300 K": 2e+20, "600 K": 3e+20, "900 K": 4e+20}, "seebeck_coefficient_at_that_power_factor_microvolt_per_K": {"300 K": -86, "600 K": -126, "900 K": -145}, "with_a_coefficient_of_at_least_100_microvolt_per_K": {"highest_power_factor_over_relaxation_time_1e10_W_per_m_K2_s": {"300 K": 6.1}, "doping_at_that_power_factor_per_cm3": {"300 K": 1e+20}, "seebeck_coefficient_at_that_power_factor_microvolt_per_K": {"300 K": -101}}, "gap_of_these_bands_eV": 2.3}, "structure": {"cell": {"a": 7.692, "c": 5.952}, "sites": [["Bi", "2b", "1/3", "2/3", 0], ["Bi", "6c", 0.1748, 0.8252, 0.504], ["O", "6c", 0.1267, 0.8733, 0.1125], ["O", "6c", 0.4608, 0.5392, 0.7832]], "relaxed_in": "r²SCAN", "starting_structure": "a calculated one from the Materials Project"}, "ground_state": {"method": "r²SCAN", "program": "dft", "energy_above_hull_meV_per_atom": 52, "magnetic_order": "none"}, "notes_on_the_results": {"notes": ["The bands are r²SCAN's, corrected by a fit to HSE06's own levels at 36 k-points. Near the edges the fit misses a point that is left out of it by about 5 meV, on average.", "The bands have a gap of 2.30 eV, against a gap of 1.82 eV in r²SCAN with spin–orbit coupling.", "Within 0.3 eV of their bottom, the conduction bands have minima at Γ (one valley) and at Γ (one valley, 0.11 eV higher).", "The highest power factor is sought among the dopings of 10¹⁷ to 10²¹ per cm³ that give the coefficient the carriers' own sign, and leave the Fermi level within 0.5 eV of the gap. At 300 K its coefficient is under 100 μV/K in size, so the carriers' own conduction of heat would leave a poor thermoelectric.", "The remaining notes are on the crystal's structure and ground state.", "The crystal lies 52 meV per atom above another structure of this formula, a measured one (COD 1526458) in space group P2_1/c."]}, "run_times": {"this_property": ["r²SCAN+SOC single point with band energies, 6 runs (20 atoms, 36 k-points): from 16 s (bands at 6 k-points) to 58 s (bands at 62 k-points) on 16 vCPUs (AMD EPYC), summing to 2.7 min.", "Gaussian-process model of a hybrid's correction to the bands, 3 runs: 1 to 2 s each on 4 vCPUs (AMD EPYC), summing to 5 s.", "HSE06+SOC single point with band energies, 5 runs (20 atoms, 3×3×3 k-mesh, bands at 6 k-points, light settings): 2.6 to 3.1 min each on 32 vCPUs (AMD EPYC), summing to 14 min.", "BoltzTraP2, band interpolation and Boltzmann transport (20 atoms, 20 bands, 71 irreducible k-points): 7 s on 4 vCPUs (AMD EPYC).", "BoltzTraP2, band interpolation and search for valleys (20 atoms, 20 bands, 71 irreducible k-points): 3 s on 4 vCPUs (AMD EPYC).", "Together these used 8.4 vCPU-hours."]}}